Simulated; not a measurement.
{"formula": "Ca3SiO", "space_group": "Pnma", "property": "point defect", "of": {"defect": "F on O's site"}, "method": {"name": "r²SCAN supercell at one k-point, searched from several starting structures in PBEsol, corrected for its size, and set against HSE06's band edges", "program": "VASP 6.6.1, with our DFT code for the band edges and the permittivity, and pydefect 0.10.1 for the correction", "known_error": "Twenty donors' levels were 0.15 eV from measured ones on average, but the seven deeper than 0.1 eV were 0.4 off and the worst 1.4; formation energies were 0.5 eV off for Schottky and Frenkel pairs, nearly all in halides, and a like calculation of neutral oxygen vacancies was 0.8 eV off."}, "notes": ["Charges from +1 to −1 were calculated, in a supercell of 80 atoms whose images lie 13.3 Å apart. There, at one mean-value k-point, away from Γ, VASP relaxed nine defect structures with PBEsol, and then, with r²SCAN, the best at each charge that the defect held. A relaxation stops, often at its first step in the second functional, once it is predicted to gain under 4 meV more in the first or 8 meV in the second, and that gain is counted. One that runs out of steps may have up to 50 meV left. The size correction (after Kumagai and Oba) uses a static permittivity of 28 to 32 by axis, from our DFT code's perturbation theory with r²SCAN. That functional gives this crystal a direct gap of only 0.33 eV, so the permittivity is a rough one, from a coarse k-mesh that avoids the points of high symmetry.", "F₂ and O₂ are taken as no richer than at 1000 K and 1 bar, and all else is at 0 K.", "Only the nearest neighbours are listed, so longer bonds may be left out."], "caution": "Some of these results are doubtful; see the notes after them.", "structure": {"cell": {"a": 6.638, "b": 9.396, "c": 6.656}, "sites": [["Ca", "4c", -0.0016, 0.25, 0.035], ["Ca", "8d", 0.2366, 0.5177, 0.2634], ["Si", "4c", 0.0055, 0.25, 0.5009], ["O", "4a", 0, 0, 0]], "relaxed_in": "r²SCAN", "starting_structure": "a measured one from the Crystallography Open Database"}, "values": {"host_band_gap_eV": 0.61, "stable_charges": [1, 0], "further_charges_may_be_stable": true, "transition_levels": [{"charges": "+1/0", "above_valence_band_eV": 0.61, "below_conduction_band_eV": 0.0, "kind": "shallow donor"}], "formation_energy_with_fermi_level_at_valence_band_top_eV": {"+1": 0.23, "0": 0.84}, "formation_energy_with_fermi_level_in_mid_gap_eV": 0.54, "growth_for_these_energies": {"favours_the_defect": "most", "chemical_potentials_from_elements_at_0_K_eV": {"F": -6.37, "O": -6.57}, "in_equilibrium_with": ["elemental Ca", "solid Ca₂Si from the Materials Project", "solid CaF₂ from the Materials Project"]}}, "ground_state": {"method": "r²SCAN", "program": "our DFT code", "energy_above_hull_meV_per_atom": 0, "magnetic_order": "none"}, "notes_on_the_results": {"notes": ["Aligned by the mean electrostatic potential, HSE06's valence-band top lies 0.17 eV below r²SCAN's, and its conduction-band bottom 0.11 eV above r²SCAN's, whose gap is 0.33 eV with the supercell's settings. Unless it is said below, a deep level stays put while those edges move, so its depth changes by that edge's shift.", "The level (+1/0) is shallow: no deeper state of its electron was found by a search that began in PBEsol, and a hydrogen-like model with a calculated band mass of 0.18 free-electron masses binds it by under 0.01 eV.", "At a charge of +1, it has 6 Ca at 2.44 Å, where O had 6 Ca at 2.36 Å.", "At a charge of −1 the extra electrons spread widely from each of the search's usual starting structures that settled in PBEsol, whose conduction band lies too low. So three distorted starting structures were relaxed again at a k-point where that band lies 0.40 eV higher. None gave a settled structure with those electrons localised in the gap. A DX centre isn't ruled out.", "The remaining notes are on the crystal's structure and ground state.", "In r²SCAN, a gap as narrow as this crystal's is often half the real one, or less."]}, "run_times": {"this_property": ["Our DFT code, r²SCAN single point (20 atoms, 24 k-points): 11 s on 4 vCPUs (AMD EPYC).", "Our DFT code, HSE06 single point (20 atoms, 32 k-points): 1.8 min on 16 vCPUs (AMD EPYC).", "Our DFT code, r²SCAN single point with band energies (20 atoms, 54 k-points, bands at 4 k-points): 20 s on 4 vCPUs (AMD EPYC).", "Our DFT code, r²SCAN DFPT permittivity and Born charges with their ground state (20 atoms, 24 k-points): 2.4 min on 16 vCPUs (AMD EPYC).", "Our DFT code, r²SCAN DFPT Γ-point phonons with their ground state (20 atoms, 24 k-points): 23 min on 16 vCPUs (AMD EPYC).", "pydefect, finite-size charge corrections, 8 runs: 2 to 3 s each on 4 vCPUs, summing to 17 s.", "Its runs, timed or not, include those on the perfect crystal, and any on an element, but not those behind its hull of competing phases."]}}